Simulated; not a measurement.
{"formula": "AgCd2AlS4", "space_group": "I-42m", "property": "point defect", "of": {"defect": "Ag vacancy"}, "method": {"name": "HSE06 supercell at one k-point, with the atoms held where r²SCAN left them after a search in PBEsol, and corrected for its size", "program": "VASP 6.6.1, with our DFT code for the band gap and the permittivities, and pydefect 0.10.1 for the correction", "known_error": "This sort of defect wasn't checked systematically, but donors' levels deeper than 0.1 eV were 0.3 eV from measured ones on average, and anion vacancies' 0.5 eV; it binds localised holes less deeply than our study in r²SCAN, by up to 2 eV in the widest gaps."}, "notes": ["Charges from +1 to −1 were calculated, in a supercell of 48 atoms whose images lie 10.7 Å apart. There, at one mean-value k-point, away from Γ, VASP relaxed eight defect structures with PBEsol, and then, with r²SCAN, the best at each charge that the defect held. A relaxation stops, often at its first step in the second functional, once it is predicted to gain under 4 meV more in the first or 8 meV in the second, and that gain is counted. One that runs out of steps may have up to 50 meV left. The size correction (after Kumagai and Oba) uses a static permittivity of 8.3 to 8.6 by axis.", "Only the nearest neighbours are listed, so longer bonds may be left out.", "The remaining notes are on the crystal's structure and ground state.", "r²SCAN puts Cu's and Ag's filled d levels too high, so such a compound's gap is typically 0.6 to 1.1 eV too narrow, and can close."], "caution": "Some of these results are doubtful; see the notes after them.", "structure": {"cell": {"a": 5.818, "c": 10.997}, "sites": [["Ag", "2a", 0, 0, 0], ["Cd", "4d", 0, 0.5, 0.25], ["Al", "2b", 0, 0, 0.5], ["S", "8i", 0.2271, 0.2271, 0.3843]], "relaxed_in": "r²SCAN", "starting_structure": "a calculated one, made by putting other elements into a structure from the Materials Project or the Crystallography Open Database and relaxing it with the learned potential PET-OMat"}, "values": {"host_band_gap_eV": 2.47, "stable_charges": [1, -1], "further_charges_may_be_stable": true, "transition_levels": [{"charges": "+1/-1", "above_valence_band_eV": 0.25, "below_conduction_band_eV": 2.22}]}, "ground_state": {"method": "r²SCAN", "program": "our DFT code", "energy_above_hull_meV_per_atom": 0, "magnetic_order": "none"}, "notes_on_the_results": {"notes": ["VASP then ran HSE06 on three of the defect's structures and on the perfect cell, with the atoms held. Those are the states that were stable in r²SCAN or might become so, and the hybrid hasn't tested any other charge. The valence-band top is the perfect cell's highest level, moved by r²SCAN's step from its k-point to the true top, and the gap of 2.5 eV is HSE06's by our DFT code.", "As the Fermi level rises through the gap, the defect's charge goes from +1 to −1. (+1/−1) lies 0.25 eV above the valence-band top and 2.22 eV below the conduction-band bottom. It takes more than one electron at once (negative U), and there the charge 0 lies 0.24 eV higher.", "Counting from the valence-band top, the study from r²SCAN's energies, in the same gap, has (+1/0) at 0.08 eV; (0/−1) at 0.23 eV. That study's energy at a charge of 0 isn't plain r²SCAN's, whose self-interaction tends to spread a carrier. The trapped hole's energy is taken from its orbital, as calculated in the same structure without that carrier.", "At a charge of −1, its 4 nearest S (at first 2.58 Å away) move about 0.1 Å inwards. At a charge of +1, one S atom nearby moves 1.0 Å, and then has 1 S at 2.12 Å and 1 Al at 2.38 Å, while one other S atom moves 0.9 Å.", "At a charge of 0, HSE06 leaves a force of 0.8 eV/Å, net of any in the perfect cell, on an atom of a localised state that misses being stable by 0.24 eV, so that state might gain up to some tenths of an eV by relaxing.", "The study in r²SCAN has these doubts, which the hybrid hasn't tested. With the Fermi level at the valence-band top, Cd on Ag's site and a distant vacancy of Cd together cost 0.6 eV less, so there this vacancy may turn into such a pair.", "HSE06 often makes so wide a gap too narrow, by a few tenths of an eV or, in the widest, by over 2 eV, so levels may lie further from one edge or both than is given, and one just inside the true gap may be missed."]}, "run_times": {"this_property": ["Our DFT code, r²SCAN single point (8 atoms, 75 k-points): 7 s on 4 vCPUs (AMD EPYC).", "Our DFT code, HSE06 single point with band energies (8 atoms, 75 k-points, bands at 2 k-points): 58 s on 16 vCPUs (AMD EPYC).", "Our DFT code, r²SCAN single point with band energies (8 atoms, 5×5×5 k-mesh, bands at 4 k-points): 8 s on 4 vCPUs (AMD EPYC).", "Our DFT code, r²SCAN DFPT Γ-point phonons, permittivity and Born charges with their ground state (8 atoms, 75 k-points, further k-points of its own for the field's response): 75 s on 4 vCPUs (Intel Xeon 6975P-C).", "pydefect, finite-size charge corrections, 12 runs: 2 s each on 4 vCPUs (AMD EPYC), summing to 24 s.", "Its runs, timed or not, include those on the perfect crystal, and the semilocal search for the defect's structures."]}}